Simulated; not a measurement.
{"formula": "Er2O2S", "space_group": "P-3m1", "property": "elastic stiffness", "method": {"name": "r²SCAN, from the stresses under strains of about 1% with the atoms relaxed, at 0 K", "program": "our DFT code", "known_error": "In our tests of r²SCAN on semiconductors and insulators without moments, the bulk modulus was typically 6% from the measured one (167 crystals), and the shear modulus 4%, mostly too high (57)."}, "notes": ["The constants are the independent ones, in Voigt's notation, with x along a and y in the plane of a and b.", "The first three moduli are a polycrystal's, as Hill's means of Reuss's and Voigt's bounds, and they give the sound speeds and the Debye temperature. The hydrostatic bulk modulus is a single crystal's, in the limit of zero pressure. The minimum conductivity is Cahill's estimate of what vibrations alone would carry in the same solid fully disordered, at high temperature, and isn't the crystal's.", "An elastically stable crystal can still have unstable vibrations.", "With 4f held in the core, any softening from those electrons' order or their response to a strain is left out. In our tests on 19 such crystals of trivalent lanthanides, eight of them elements, the bulk modulus was typically 4% from the measured one.", "The remaining notes are on the crystal's structure and ground state.", "Er is calculated as trivalent, with its 4f electrons held in the core, so their moment and levels are left out. Its PAW file is pslibrary's, regenerated with an added f projector that was set by agreement with VASP.", "The gap in r²SCAN is usually too narrow, but the 4f levels that are left out, above all Pr's and Tb's, can really lie inside a wide gap, and make the real one narrower still."], "values": {"bulk_modulus_GPa": 137, "shear_modulus_GPa": 76.2, "young_modulus_GPa": 193, "poisson_ratio": 0.26, "elastically_stable": true, "elastic_constants_GPa": {"C11": 232, "C12": 100, "C13": 84.4, "C33": 228, "C44": 89.0, "C14": 6.4}, "density_g_per_cm3": 8.38, "hydrostatic_bulk_modulus_GPa": 137, "bulk_modulus_bounds_GPa": [137, 137], "shear_modulus_bounds_GPa": [75.3, 77.1], "universal_anisotropy_index": 0.12, "bulk_over_shear_modulus": 1.79, "young_moduli_along_x_y_z_GPa": [177, 177, 185], "linear_compressibilities_along_x_y_z_per_TPa": [2.33, 2.33, 2.66], "longitudinal_sound_speed_km_per_s": 5.33, "transverse_sound_speed_km_per_s": 3.01, "mean_sound_speed_km_per_s": 3.35, "debye_temperature_K": 398, "minimum_lattice_thermal_conductivity_W_per_m_K": 1.0}, "measured": ["Measured: density 8.16 g/cm³ (X-ray)."], "structure": {"cell": {"a": 3.739, "c": 6.522}, "sites": [["Er", "2d", "1/3", "2/3", 0.2836], ["O", "2d", "1/3", "2/3", 0.6289], ["S", "1a", 0, 0, 0]], "relaxed_in": "r²SCAN", "starting_structure": "a calculated one from the Materials Project"}, "ground_state": {"method": "r²SCAN", "program": "our DFT code", "energy_above_hull_meV_per_atom": 0, "magnetic_order_without_4f_moments": "none"}, "run_times": {"this_property": ["Our DFT code, r²SCAN relaxation in a fixed cell for the elastic constants, 4 runs (5 atoms, 288 k-points, 4 steps): 11 to 20 s each on 4 vCPUs (AMD EPYC), summing to 57 s."]}}